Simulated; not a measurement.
{"formula": "SbAs3Se6", "space_group": "P2_1/m", "property": "point defect", "of": {"defect": "Sn on As's site", "site": ["As", "2e", 0.9143, 0.25, 0.1488]}, "method": {"name": "r²SCAN+rVV10 supercell at one k-point, searched from several starting structures in PBEsol, corrected for its size, and set against HSE06's band edges", "program": "VASP 6.6.1, with our DFT code for the band edges and the permittivity, and pydefect 0.10.1 for the correction", "known_error": "Twenty donors' levels were 0.15 eV from measured ones on average, but the seven deeper than 0.1 eV were 0.4 off and the worst 1.4; formation energies were 0.5 eV off for Schottky and Frenkel pairs, nearly all in halides, and a like calculation of neutral oxygen vacancies was 0.8 eV off."}, "notes": ["Charges from +1 to −1 were calculated, in a supercell of 60 atoms whose images lie 11.4 Å apart. There, at one mean-value k-point, away from Γ, VASP relaxed nine defect structures with PBEsol, and then, with r²SCAN+rVV10, the best at each charge that the defect held. A relaxation stops, often at its first step in the second functional, once it is predicted to gain under 4 meV more in the first or 8 meV in the second, and that gain is counted. One that runs out of steps may have up to 50 meV left. The size correction (after Kumagai and Oba) uses a static permittivity of 16 to 118 by axis. Of three sites it is on the one that is lowest at a charge of −1, by 0.16 and 0.48 eV in PBEsol. Its other charges were started only there, and on another site its levels may differ.", "The remaining notes are on the crystal's structure and ground state.", "Without spin–orbit coupling, a narrow gap in r²SCAN+rVV10 of a compound of Sb, Te, Hg or Tl can be too wide as well as too narrow."], "caution": "Some of these results are doubtful; see the notes after them.", "structure": {"cell": {"a": 11.642, "b": 3.809, "c": 12.126, "beta": 107.32}, "sites": [["Sb", "2e", 0.1679, 0.25, 0.4781], ["As", "2e", 0.3645, 0.25, 0.947], ["As", "2e", 0.5882, 0.25, 0.6299], ["As", "2e", 0.9143, 0.25, 0.1488], ["Se", "2e", 0.14, 0.25, 0.9928], ["Se", "2e", 0.2532, 0.25, 0.2959], ["Se", "2e", 0.5602, 0.25, 0.8944], ["Se", "2e", 0.6041, 0.25, 0.437], ["Se", "2e", 0.7385, 0.25, 0.2149], ["Se", "2e", 0.984, 0.25, 0.6312]], "relaxed_in": "r²SCAN+rVV10", "starting_structure": "a calculated one from the Alexandria database"}, "values": {"host_band_gap_eV": 0.94, "stable_charges": [0, -1], "transition_levels": [{"charges": "0/-1", "above_valence_band_eV": 0.12, "below_conduction_band_eV": 0.82}], "formation_energy_with_fermi_level_at_valence_band_top_eV": {"+1": 0.66, "0": 0.58, "-1": 0.7}, "formation_energy_with_fermi_level_in_mid_gap_eV": 0.23, "growth_for_these_energies": {"favours_the_defect": "most", "chemical_potentials_from_elements_at_0_K_eV": {"Sn": -0.87, "As": 0.0}, "in_equilibrium_with": ["the phases into which the crystal would decompose, in its place", "elemental As", "solid Sb₂Se₃ from the Materials Project", "solid SnSe₂ from the Materials Project"]}, "unpaired_electrons": {"0": 1, "-1": 0}}, "ground_state": {"method": "r²SCAN+rVV10", "program": "our DFT code", "energy_above_hull_meV_per_atom": 27, "magnetic_order": "none"}, "notes_on_the_results": {"notes": ["Aligned by the mean electrostatic potential, HSE06's valence-band top lies 0.15 eV below r²SCAN+rVV10's, and its conduction-band bottom 0.18 eV above r²SCAN+rVV10's, whose gap is 0.62 eV with the supercell's settings. These values leave out spin–orbit coupling, which narrows the ground state's gap by 0.02 eV. Unless it is said below, a deep level stays put while those edges move, so its depth changes by that edge's shift.", "No positive state was found to be stable in the gap (though the crossing (+1/0) lies only 0.08 eV inside the valence band).", "At a charge of −1, it has 6 Se at 2.80 to 3.34 Å, where As had 5 Se at 2.41 to 3.20 Å, and lies 0.3 Å off the site. At a charge of 0, with one unpaired electron and 51% of the atoms' spin on one Sn and two Se, it has 5 Se at 2.67 to 3.12 Å, where As had 5 Se at 2.41 to 3.20 Å.", "These energies put the crystal 27 meV per atom above its competing phases of other formulas, which is within the functional's error, so it is taken as level with them, which narrows the chemical potentials' range or fixes them.", "With the Fermi level less than 0.24 eV below the conduction-band bottom its energy is below zero, so it would form until it had pushed the Fermi level back.", "At a charge of +1, where it isn't stable, the last carriers may be the band's own, which only so small a cell holds near the defect. Only the nearest neighbours are listed, so longer bonds may be left out."]}, "run_times": {"this_property": ["Our DFT code, r²SCAN single point (20 atoms, 18 k-points): 13 s on 4 vCPUs (AMD EPYC).", "Our DFT code, r²SCAN single point (20 atoms, 72 k-points): 13 s on 16 vCPUs (AMD EPYC).", "Our DFT code, r²SCAN single point with band energies, 3 runs (20 atoms, 48 k-points): from 11 s (bands at 24 k-points) to 31 s (bands at 92 k-points) on 16 vCPUs (AMD EPYC), summing to 55 s.", "Our DFT code, r²SCAN single point with band energies (20 atoms, 42 k-points, bands at 4 k-points): 30 s on 4 vCPUs (AMD EPYC).", "Our DFT code, HSE06 single point with band energies (20 atoms, 36 k-points, bands at 5 k-points): 81 min on 32 vCPUs (AMD EPYC).", "Our DFT code, r²SCAN DFPT Γ-point phonons, permittivity and Born charges with their ground state (20 atoms, 72 k-points, further k-points of its own for the field's response): 9.3 min on 16 vCPUs (AMD EPYC).", "Our DFT code, r²SCAN DFPT Γ-point phonons with their ground state (20 atoms, 320 k-points): 11 min on 16 vCPUs (AMD EPYC).", "pydefect, finite-size charge corrections, 9 runs: 2 to 4 s each on 4 vCPUs, summing to 21 s.", "Its runs, timed or not, include those on the perfect crystal, and any on an element, but not those behind its hull of competing phases."]}}